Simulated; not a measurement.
{"formula": "Ag2ZrSe2S", "space_group": "C2/m", "property": "spin–orbit splittings at the band edges", "method": {"name": "r²SCAN with spin–orbit coupling", "program": "dft", "known_error": "In our tests on 11 semiconductors with no atom heavier than tellurium, r²SCAN's split-off energies were typically 5% under the measured ones (in Carrier and Wei, arXiv:cond-mat/0403409), while its gaps are usually too narrow, and its spin splittings have had only one test against measurement (Sakano et al., arXiv:1205.3005)."}, "notes": ["The bands, and so the gap, were made self-consistent with spin–orbit coupling, with no atom moved.", "The crystal has an inversion, which with time reversal keeps every level twofold, so no band's spins are split.", "Coordinates of k are in the reciprocal axes of the conventional cell.", "The remaining notes are on the crystal's structure and ground state.", "r²SCAN puts Cu's and Ag's filled d levels too high, so such a compound's gap is typically 0.6 to 1.1 eV too narrow, and can close."], "structure": {"cell": {"a": 19.785, "b": 3.919, "c": 7.277, "beta": 89.63}, "sites": [["Ag", "4i", 0.0234, 0, 0.1815], ["Ag", "4i", 0.3015, 0, 0.5088], ["Zr", "4i", 0.3517, 0, 0.9334], ["Se", "4i", 0.2394, 0, 0.1969], ["Se", "4i", 0.4224, 0, 0.6347], ["S", "4i", 0.1034, 0, 0.879]], "relaxed_in": "r²SCAN", "starting_structure": "a calculated one from the Open Quantum Materials Database"}, "values": {"r²SCAN_gap_without_the_coupling_eV": 0.97, "r²SCAN_gap_with_the_coupling_eV": 0.97, "valence_top_at": "zone-boundary point k = (1, 0, 0)", "conduction_bottom_at": "zone-boundary point k = (1, 0, 0)", "valence_spin_splitting_meV": 0, "valence_spin_splitting_coefficient_α_eV_Å": 0, "conduction_spin_splitting_meV": 0, "conduction_spin_splitting_coefficient_α_eV_Å": 0}, "ground_state": {"method": "r²SCAN", "program": "dft", "energy_above_hull_meV_per_atom": 61, "magnetic_order": "none"}, "notes_on_the_results": {"notes": ["Without the coupling, neither edge is a threefold level that lies clear of the other bands, so no split-off energy is given."]}, "run_times": {"this_property": ["r²SCAN+SOC single point with band energies (12 atoms, 60 k-points, with a search for the band edges over many further k-points): 18 s on 16 vCPUs (AMD EPYC)."]}}